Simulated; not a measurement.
{"step": "NH* + O* → OH* + N*", "covered_by": "N*, 11 in the cell, or 9.9 a nm²", "face": "CoSi₂(111)", "about": "Part of a network of reactions for the thermal atomic layer deposition of CoSi2 on itself. The slab was cut from the crystal at rev-vdW-DF2's lattice (a = 5.349 Å), and is 10.7 Å thick, with its lowest 50% of atoms held and Si outermost. In rev-vdW-DF2 it had the lowest surface energy of 18 endings of 9 low-index faces that aren't polar, each in its smallest cell, at chemical potentials midway between those of the film's equilibria with its two neighbouring solids. In rev-vdW-DF2's tests of this slab with Cl, CO and an adatom, a finer k-mesh than the energies' moved an energy of adsorption by up to 0.02 eV (1.6%), a wider cell (where the site was the same) by 0.01 eV (1.2%), and more held layers by 0.09 eV (7.5%), where the percentages are of those energies' mean size.", "method": "Plane-wave PAW DFT in our DFT code. rev-vdW-DF2 made the structures and vibrations, from starts that learned potentials proposed, and r²SCAN+rVV10, optB88-vdW and RPBE are single points on those structures. optB88-vdW is close kin to rev-vdW-DF2, so their agreement shows little. RPBE has no dispersion, so it binds large fragments too weakly, to the slab and to each other. A star marks what is adsorbed. Energies are electronic, with no zero-point energy unless they say so. PET-MAD ran with D3 dispersion. The slab is Co36Si72, with its lowest 54 atoms held, in a cell of 1.12 nm² by 25 Å, with a dipole correction. Its k-mesh is 2×2 shifted for structures and 3×3 shifted for energies, which are extrapolated from a Gaussian smearing of 0.2 eV. Each energy had a search for lower electronic states. rev-vdW-DF2's also tested for a magnet, and the other methods have spin only where it found one. In a bond or a structure the slab's atoms are marked (s) and the layer's (l), and z is from the slab's highest atom under the layer alone. Atoms count as bonded within 1.22 times the sum of their covalent radii plus 0.1 Å, and hollows of different stacking aren't told apart. Wavenumbers are with the slab held still, so by the reduced mass the stretch of a bond to one of its atoms is too low, by up to about half where that atom is much the lighter. The layer is held still too, so the stretch of a heavy atom's bond to one of its light atoms can be several times too low. The layer's copies are spectators, and whatever the equation names is added to them. Every structure has that same count, which stay whole on the slab but are arranged anew, and its energy is taken against the layer alone, as its own search arranged it, which needn't be the lowest way. What is added can squeeze the spectators into the rest of a small cell, which can cost more than on a wide face at this coverage. Only a metal atom that is added, bare or in a complex, may bond to spectators, and not if one of its ligands is their like. Any other bond to one counts as another species, and so as another step. Whether such a layer would form, or last at a process's temperature, isn't tested here. Each reactant and product is at its lowest found, in a cell of its own with the whole layer.", "the_layer_alone_in_rev-vdW-DF2": {"copies_by_their_bonds": {"N to 1 Co and 2 Si": 6, "N to 1 Co and 3 Si": 3, "N to 2 Co and 2 Si": 1, "N to 3 Si": 1}, "copies_under_a_slab_atom": 2, "it_rebuilds_the_face": "It moves atoms of the slab by up to about 1.6 Å."}, "search": "The learned potential PET-MAD began 18 scans and 40 guesses with the bonds half made, tried tops in 64 further arrangements of the spectators, and refined the lowest. DFT tried 1 of its lowest paths, and a lower one may exist. Moves between sites, of the spectators too, are taken to be faster than the step.", "known_errors": ["Against 15 barriers of small molecules on Ru, Rh, Ir and NiAl, derived from measurements (three are those of functionals that match molecular beams, one of them RPBE), the mean absolute error was 0.41 eV (46% of the mean size) in rev-vdW-DF2, 0.50 (55%) in r²SCAN+rVV10, 0.35 (39%) in optB88-vdW and 0.16 (18%) in RPBE. On average rev-vdW-DF2 put the 7 from the gas 0.56 eV (77%) too low, the 5 splittings on the surface 0.29 eV (31%) too low and the 3 recombinations 0.28 eV (22%) too high. In rev-vdW-DF2, 29 differences between them of over 0.2 eV (0.87 on average) were 58% off, and 86% had the right sign. So rev-vdW-DF2 missed our pass mark (0.2 eV and 25%, with differences under 50% off and 85% right in sign). RPBE met it. Trends between faces are barely tested. No measured case had a halogen, a precursor or a large ligand, or was on Mo or a silicide.", "That check is of clean faces. Among spectators only two values were checked, water's binding among O on Ru and CO's barrier to burning among O on Rh (with 0.44 of a layer, against the measured 0.5), and the mean absolute error was 0.18 eV (20% of the mean size) in rev-vdW-DF2, 0.33 (37%) in r²SCAN+rVV10, 0.18 (21%) in optB88-vdW and 0.27 (30%) in RPBE. These are too few for a pass.", "A lower arrangement may exist. A fragment that is no step's reactant has seldom had such a start.", "Of 161 random states and tops on covered faces, a search twice as long from another seed found one lower by over 0.1 eV for 29 (18%), by 1.12 eV at most, and only a higher one for 25. It found one for 1 of the 2 that had none.", "In 14 random cases with no spin in the narrower cells, VASP's r²SCAN+rVV10 gave the saddles' heights over their two ends within 0.008 eV of this program's on average (1.0% of their mean size), and 0.04 eV at worst."], "outcome": "The top is a saddle that was converged on DFT's forces, with a negative curvature along its mode. DFT relaxations from its two sides gave the structures before and after it. Those could stop at 0.05 eV/Å, so either may be a shelf and no true minimum.", "top_above_the_reactants_eV": {"covered": {"rev-vdW-DF2": 0.1, "r²SCAN+rVV10": 0.56, "optB88-vdW": 0.0, "RPBE": 0.46, "range": "0.56 eV, 200% of their mean size (0.56 eV without RPBE)"}, "clean": {"rev-vdW-DF2": 0.59, "r²SCAN+rVV10": 0.72, "optB88-vdW": 0.58, "RPBE": 0.59}}, "top_above_the_products_eV": {"covered": {"rev-vdW-DF2": 0.46, "r²SCAN+rVV10": 0.32, "optB88-vdW": 0.47, "RPBE": 0.55, "range": "0.23 eV, 51% of their mean size (0.15 eV without RPBE)"}, "clean": {"rev-vdW-DF2": 0.22, "r²SCAN+rVV10": 0.57, "optB88-vdW": 0.16, "RPBE": 0.05}}, "reaction_energy_eV": {"covered": {"rev-vdW-DF2": -0.36, "r²SCAN+rVV10": 0.23, "optB88-vdW": -0.47, "RPBE": -0.08, "range": "0.70 eV, 246% of their mean size (0.70 eV without RPBE)", "signs": "differ"}, "clean": {"rev-vdW-DF2": 0.37, "r²SCAN+rVV10": 0.15, "optB88-vdW": 0.42, "RPBE": 0.54}}, "rise_of_the_top_from_the_clean_face_eV": {"rev-vdW-DF2": -2.34, "r²SCAN+rVV10": -2.87, "optB88-vdW": -2.35, "RPBE": -1.96, "range": "0.91 eV, 38% of their mean size (0.53 eV without RPBE)", "signs": "agree"}, "rates": {"about": "By transition-state theory, at kT/h over the highest in free energy of the top and the two sides, with no tunnelling, diffusion or count of equivalent paths. Where two fragments meet, a constant is per site, and is to be multiplied by both coverages. The adsorbate's atoms vibrate harmonically on a rigid slab, with imaginary modes and those under 50 cm⁻¹ raised to that, which understates the entropy of what is loosely bound. They leave out the layer's own vibrations and the entropy of its arrangements.", "°C": [200, 300, 400], "forward": {"rev-vdW-DF2_zero_point_change_to_the_top_eV": -0.16, "rev-vdW-DF2_prefactor_over_the_top_at_300_°C_per_s": "1.4e+13", "log10_rate_constant_per_s": {"rev-vdW-DF2": [13.0, 13.1, 13.1], "r²SCAN+rVV10": [8.8, 9.6, 10.2], "optB88-vdW": [13.0, 13.1, 13.1], "RPBE": [9.8, 10.5, 10.9], "range": [4.2, 3.5, 2.9], "range_without_RPBE": [4.2, 3.5, 2.9]}}, "backward": {"rev-vdW-DF2_zero_point_change_to_the_top_eV": -0.13, "rev-vdW-DF2_prefactor_over_the_top_at_300_°C_per_s": "4.7e+12", "log10_rate_constant_per_s": {"rev-vdW-DF2": [8.5, 9.3, 9.8], "r²SCAN+rVV10": [10.6, 11.0, 11.3], "optB88-vdW": [7.3, 8.2, 8.9], "RPBE": [8.3, 9.0, 9.6], "range": [3.3, 2.8, 2.4], "range_without_RPBE": [3.3, 2.8, 2.4]}}}, "in_rev-vdW-DF2": {"apart": {"NH*": "N to 1 Co and 2 Si", "O*": "O to 1 Co and 2 Si", "N*": "N to 1 Co and 2 Si", "OH*": "O to 1 Si"}, "along_the_path": {"before": {"eV_against_the_top_on_the_structures_mesh": -0.22, "parting_N1–H2_Å": 1.05, "forming_H2–O3_Å": 2.01, "bonded": "N to 1 Co and 2 Si; O to 1 Si"}, "top": {"eV_against_the_top_on_the_structures_mesh": 0.0, "parting_N1–H2_Å": 1.3, "forming_H2–O3_Å": 1.32, "bonded": "N to 1 Co and 2 Si; O to 1 Si"}, "after": {"eV_against_the_top_on_the_structures_mesh": -0.56, "parting_N1–H2_Å": 2.27, "forming_H2–O3_Å": 0.98, "bonded": "N to 1 Co and 2 Si; O to 1 Si"}}, "at_the_top": {"bonds_to_the_slab_Å": {"N1–Si(s)": [1.79, 1.85], "N1–Co(s)": [2.05], "O3–Si(s)": [1.59]}, "own_bonds_Å": {"N1–H2": 1.3}, "bader_charge_e": -2.81, "bader_charges_e": {"N1": -1.9, "H2": 0.56, "O3": -1.48}, "work_function_eV": {"the_layer_alone": 5.03, "with_it": 5.08}, "moment_of_the_cell_μB": {"the_layer_alone": 0.5, "with_it": 0.85}, "wavenumbers_cm-1": "1305i 213 283 408 546 615 847 1214 1286", "to_the_nearest_spectators_Å": ["O3–N(l) 2.81", "O3–N(l) 2.92", "O3–N(l) 2.93"], "structure_Å": "N1 0.00 0.00 0.11; H2 -1.10 -0.54 0.52; O3 -2.25 -1.14 0.81; Co(s) -0.43 -0.35 -1.87; Si(s) 0.09 1.66 -0.70; Si(s) 1.45 -0.98 -0.28; Si(s) -3.52 -1.68 0.03; N(l) -3.53 -1.15 -1.70; N(l) -3.77 -3.40 -0.25; N(l) -5.12 -0.76 0.38"}}, "notes": ["The top's structure and vibrations were found without spin. Its single point has spin, which lowers it by 0.03 eV in rev-vdW-DF2."], "doubts": ["Some of these results are doubtful; see the notes after them."], "notes_on_the_results": {"doubts": ["NH*, with the layer, moves an atom of the slab by about 1.6 Å, so it doesn't simply lie on the face as that was cut.", "O*, with the layer, moves an atom of the slab by about 1.71 Å, so it doesn't simply lie on the face as that was cut.", "In rev-vdW-DF2 1 of 5 starts of O* didn't stay as they were. The lowest of those moved an atom of the surface by 2.2 Å, 0.17 eV below the given state, which may be short-lived.", "N*, with the layer, moves an atom of the slab by about 2.12 Å, so it doesn't simply lie on the face as that was cut.", "N* on the clean face moves an atom of the slab by 0.81 Å, so it doesn't simply lie on the face as that was cut.", "OH*, with the layer, moves an atom of the slab by about 1.7 Å, so it doesn't simply lie on the face as that was cut.", "The top, with the layer, moves an atom of the slab by about 1.62 Å, so it doesn't simply lie on the face as that was cut.", "The top had the program's warning on its electronic state: cancelled moments."]}, "run_times": ["a search for a fragment's layers with the learned potential PET-MAD (126 atoms): 3,873 s on 16 vCPUs (AMD EPYC).", "anneals by molecular dynamics, and relaxations with a learned potential, and not DFT (119 atoms): 107 s on one shared H100.", "relaxations with a learned potential, and not DFT (119 atoms): 2 s on one shared H100.", "rev-vdW-DF2 relaxation of a slab in our DFT code, 5 runs (119 atoms): 60 to 175 s each on 16 vCPUs (AMD EPYC).", "rev-vdW-DF2 single point on a slab in our DFT code, with a search for lower electronic states, 3 runs (119 to 122 atoms): 58 to 705 s each on 16 vCPUs (AMD EPYC, Intel Xeon).", "a search for a fragment's poses with the learned potential PET-MAD (110 atoms): 254 s on 16 vCPUs (AMD EPYC).", "a search for a step's saddles with the learned potential PET-MAD, 2 runs (111 to 122 atoms): 1,296 to 1,502 s each on 16 vCPUs (AMD EPYC, Intel Xeon).", "a search for a fragment's poses among spectators with the learned potential PET-MAD (121 atoms): 1,197 s on 16 vCPUs (Intel Xeon).", "rev-vdW-DF2 search for a saddle and its ends in our DFT code, with the learned potential PET-MAD choosing the steps (122 atoms): 1,406 s on 16 vCPUs (Intel Xeon).", "r²SCAN+rVV10 single point on a slab in our DFT code, with a search for lower electronic states, 2 runs (119 to 122 atoms): 659 to 945 s each on 32 vCPUs (AMD EPYC).", "optB88-vdW single point on a slab in our DFT code, with a search for lower electronic states, 2 runs (119 to 122 atoms): 213 to 461 s each on 32 vCPUs (AMD EPYC).", "RPBE single point on a slab in our DFT code, with a search for lower electronic states, 2 runs (119 to 122 atoms): 209 to 297 s each on 32 vCPUs (AMD EPYC).", "rev-vdW-DF2 force constants of an adsorbate by finite differences in our DFT code (122 atoms): 662 s on 16 vCPUs (Intel Xeon)."]}